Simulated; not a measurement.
{"formula": "Ho2CdS4", "space_group": "Fd-3m", "property": "lattice thermal conductivity", "of": {"temperature_K": 600}, "method": {"name": "the phonons' Boltzmann equation with three-phonon, four-phonon and isotope scattering, and wave-like tunnelling between branches, on forces from r²SCAN+rVV10", "program": "Our DFT code, phono3py 4.13 and FourPhonon 1.3, with our own scripts for the force constants", "known_error": "In our test of r²SCAN near 300 K on 44 crystals that are bonded in three dimensions, it lay typically 13% above single crystals' measured values and 50% above polycrystals', and one in ten was off by a factor of 2."}, "notes": ["The crystal is taken as perfectly ordered, and any mixing of its elements on one kind of site, as in a solid solution, would usually lower the conductivity, and greatly if their masses differ widely.", "The conductivity is a mean over directions, for the perfect lattice as it is at 0 K, whether or not that survives to this temperature.", "The force constants were fitted to the forces in 44 randomly displaced supercells, with Born charges found by perturbation theory in our DFT code with r²SCAN.", "The strongest bonds set the cubic forces' share, which says little of a loosely held atom.", "The carriers' medians are weighted by the heat that each mode carries, and that of the free path needn't be the product of the other two. These medians follow whichever modes still carry the heat, so more scattering can raise them.", "Branches are counted from the lowest at each wavevector.", "The phonons' mesh has 729 wavevectors, and a listed mode's share of the heat is that of all its equivalent wavevectors together. The modes nearest Γ also stand for the longer waves that the mesh misses, so their shares, and those of the lowest frequencies, depend on the mesh. The four-phonon rates are sampled at random, so the lifetime and share of a mode that is scattered mostly that way can be far off.", "Tunnelling between branches is in the conductivity, and is left out of the shares of the heat and of the medians.", "The 4f levels of Ho, which scatter phonons and hold heat in a real crystal, are left out.", "Wavevectors q are in the reciprocal axes of the conventional cell.", "Our tests of these vibrations against measurement had no crystal with a partly filled 4f shell in the core.", "The remaining notes are on the crystal's structure and ground state.", "Ho is calculated as trivalent, with its 4f electrons held in the core, so their moment and levels are left out. Its PAW file is pslibrary's, regenerated with an added f projector that was set by agreement with VASP.", "The gap in r²SCAN+rVV10 is typically 20 to 30% too narrow, by our tests."], "structure": {"origin_choice": 2, "cell": {"a": 11.147}, "sites": [["Ho", "16c", 0, 0, 0], ["Cd", "8b", 0.375, 0.375, 0.375], ["S", "32e", 0.243, 0.243, 0.243]], "relaxed_in": "r²SCAN+rVV10", "starting_structure": "a calculated one from the Materials Project"}, "values": {"conductivity_W_per_m_K": 2.7, "isotopically_pure_conductivity_W_per_m_K": 2.7, "conductivity_in_100_nm_grains_W_per_m_K": 1.5, "frequency_below_which_heat_is_carried_in_100_nm_grains_cm-1": {"50%": 41, "90%": 115}, "percent_of_heat_by_the_lowest_three_branches_in_100_nm_grains": 60, "lattice_thermal_diffusivity_mm2_per_s": 1.6, "isochoric_heat_capacity_MJ_per_m3_K": 1.64, "heat_carriers": {"median_free_path_nm": 58, "median_speed_km_per_s": 2.0, "median_lifetime_ps": 33, "percent_of_heat_capacity_that_carries_half_the_heat": 0.4}, "frequency_below_which_heat_is_carried_cm-1": {"50%": 27, "90%": 97}, "percent_of_heat_by_frequency_cm-1": {"0 to 20": 24, "20 to 40": 43, "40 to 60": 13, "60 to 80": 6, "80 to 100": 5, "100 to 120": 4, "120 to 140": 2, "over 140": 3}, "percent_of_heat_by_branch": {"1": 26, "2": 31, "3": 19, "4": 1, "5": 2, "6": 7, "7 to 42": 15}, "modes_that_carry_the_most_heat": [{"branch": 3, "at": "q = (1/9, 1/9, 1/9)", "equivalent_wavevectors": 8, "frequency_cm-1": 26, "speed_km_per_s": 4.5, "lifetime_ps": 60, "percent_of_heat": 11.6}, {"branch": 1, "at": "q = (1/9, 1/9, 1/9)", "equivalent_wavevectors": 8, "frequency_cm-1": 11, "speed_km_per_s": 1.9, "lifetime_ps": 170, "percent_of_heat": 5.8}, {"branch": 2, "at": "q = (1/9, 1/9, 1/9)", "equivalent_wavevectors": 8, "frequency_cm-1": 11, "speed_km_per_s": 1.9, "lifetime_ps": 170, "percent_of_heat": 5.8}, {"branch": 2, "at": "q = (2/9, 0, 0)", "equivalent_wavevectors": 6, "frequency_cm-1": 16, "speed_km_per_s": 2.2, "lifetime_ps": 160, "percent_of_heat": 5.3}, {"branch": 1, "at": "q = (2/9, 0, 0)", "equivalent_wavevectors": 6, "frequency_cm-1": 16, "speed_km_per_s": 2.2, "lifetime_ps": 160, "percent_of_heat": 5.3}, {"branch": 3, "at": "q = (2/9, 0, 0)", "equivalent_wavevectors": 6, "frequency_cm-1": 27, "speed_km_per_s": 4.1, "lifetime_ps": 42, "percent_of_heat": 4.7}, {"branch": 2, "at": "q = (2/9, 2/9, 0)", "equivalent_wavevectors": 12, "frequency_cm-1": 22, "speed_km_per_s": 2.2, "lifetime_ps": 58, "percent_of_heat": 3.3}, {"branch": 1, "at": "q = (1/3, 1/9, 1/9)", "equivalent_wavevectors": 24, "frequency_cm-1": 23, "speed_km_per_s": 2.2, "lifetime_ps": 33, "percent_of_heat": 3.2}], "heat_capacity_weighted_anharmonic_linewidth_percent_of_frequency": 3.8, "cubic_forces_at_classical_thermal_displacements_percent_of_harmonic": 28, "four_phonon_percent_of_heat_carrying_phonons_scattering": 20, "tunnelling_percent_of_conductivity": 8}, "ground_state": {"method": "r²SCAN+rVV10", "program": "our DFT code", "energy_above_hull_meV_per_atom": 4, "magnetic_order_without_4f_moments": "none"}, "notes_on_the_results": {"notes": ["The conductivity would be 26% higher without four-phonon scattering, and unchanged in the relaxation-time approximation.", "Our own correction for the longest sound waves, which phono3py's mesh samples poorly, gives 16% of the conductivity.", "The grains' walls are taken to scatter every phonon. The conductivity in grains includes 0.19 W/(m K) of tunnelling, which was calculated again with the walls' scattering added to the modes' widths.", "Tunnelling isn't calculated again for the mean values without four-phonon scattering and with one isotope of each element, but is held at 0.20 W/(m K).", "By the fitted force constants, the lowest optical mode at Γ is 45 cm⁻¹, with 85% of its kinetic energy on Ho and 15% on S; and the lowest mode of the waves that double the cell, at L, is 36 cm⁻¹, moving the atoms mostly across the wavevector, with 67% of its kinetic energy on Ho, 20% on S and 13% on Cd. Under 40 cm⁻¹ the fit can be off by tens of cm⁻¹, and can hide a weak instability. A mode can be low because its atoms are heavy, so these shares needn't show which atom is held most loosely.", "A separate calculation of its harmonic spectrum, by frozen waves, found no imaginary mode at its own wavevectors."]}, "run_times": {"this_property": ["Drawing of randomly displaced supercells: 1 s on 4 vCPUs (AMD EPYC).", "Our DFT code, r²SCAN+rVV10 single point, 48 runs: from 7 s (56 atoms, 4 k-points) to 34 s (70 atoms, 12 k-points) on 16 vCPUs (AMD EPYC), summing to 12 min.", "Our DFT code, r²SCAN DFPT permittivity and Born charges with their ground state (14 atoms, 4×4×4 k-mesh, 6×6×6 k-mesh for the field's response in a reduced basis): 2.2 min on 16 vCPUs (AMD EPYC).", "phono3py and FourPhonon, phonon Boltzmann transport with three-phonon scattering and randomly sampled four-phonon processes, after a fit of force constants to given forces (14 atoms, 729 three-phonon q-points): 90 s on 16 vCPUs (AMD EPYC).", "Together these used 4.3 vCPU-hours."]}}